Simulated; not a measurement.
{"formula": "Cs2SrThSe4", "space_group": "P2/m", "property": "spin–orbit splittings at the band edges", "method": {"name": "r²SCAN with spin–orbit coupling", "program": "dft", "known_error": "In our tests on 11 semiconductors with no atom heavier than tellurium, r²SCAN's split-off energies were typically 5% under the measured ones (in Carrier and Wei, arXiv:cond-mat/0403409), while its gaps are usually too narrow, and its spin splittings have had only one test against measurement (Sakano et al., arXiv:1205.3005)."}, "notes": ["The bands, and so the gap, were made self-consistent with spin–orbit coupling, with no atom moved.", "The crystal has an inversion, which with time reversal keeps every level twofold, so no band's spins are split.", "The remaining notes are on the crystal's structure and ground state.", "The gap in r²SCAN+rVV10 is typically 20 to 30% too narrow, by our tests."], "structure": {"cell": {"a": 7.694, "b": 4.44, "c": 8.699, "beta": 107.04}, "sites": [["Cs", "1a", 0, 0, 0], ["Cs", "1e", 0.5, 0.5, 0], ["Sr", "1f", 0, 0.5, 0.5], ["Th", "1g", 0.5, 0, 0.5], ["Se", "2m", 0.2523, 0, 0.6934], ["Se", "2n", 0.2852, 0.5, 0.3083]], "relaxed_in": "r²SCAN+rVV10", "starting_structure": "a calculated one from the Alexandria database"}, "values": {"r²SCAN_gap_without_the_coupling_eV": 2.26, "r²SCAN_gap_with_the_coupling_eV": 2.2, "valence_top_at": "Γ", "conduction_bottom_at": "Γ", "valence_spin_splitting_meV": 0, "valence_spin_splitting_coefficient_α_eV_Å": 0, "conduction_spin_splitting_meV": 0, "conduction_spin_splitting_coefficient_α_eV_Å": 0}, "ground_state": {"method": "r²SCAN+rVV10", "program": "dft", "energy_above_hull_meV_per_atom": 0, "magnetic_order": "none"}, "notes_on_the_results": {"notes": ["Without the coupling, neither edge is a threefold level that lies clear of the other bands, so no split-off energy is given."]}, "run_times": {"this_property": ["r²SCAN single point, 2 runs (8 atoms): 7 s (32 k-points) and 13 s (140 k-points) on 4 vCPUs (AMD EPYC).", "r²SCAN single point with band energies (8 atoms, 32 k-points, bands at 96 k-points): 8 s on 16 vCPUs (AMD EPYC).", "r²SCAN single point with band energies (8 atoms, 32 k-points, bands at 21 k-points): 11 s on 4 vCPUs (AMD EPYC).", "r²SCAN+SOC single point with band energies (8 atoms, 32 k-points, with a search for the band edges over many further k-points): 13 s on 16 vCPUs (AMD EPYC).", "Together these used 7.7 vCPU-minutes."]}}